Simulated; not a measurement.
{"formula": "MnCo3", "space_group": "Immm", "property": "electric field gradients and quadrupole couplings", "method": {"name": "r²SCAN", "program": "dft", "known_error": "In our tests on 74 crystals, none a known magnet or with a U, 83 quadrupole couplings lay typically 10% from the measured ones, but small ones can be far off, and in four salts with nearly degenerate d orbitals Fe's Mössbauer splittings were mostly 1.6 to 3 times too large."}, "notes": ["The gradients are for atoms at rest. Vzz is the tensor's principal value of largest size. A coupling is the size of eQVzz/h, for the isotope's tabulated quadrupole moment Q (Stone, IAEA, INDC(NDS)-0833, 2021). A site's number counts its element's sites in the structure's order.", "The gradients are those of the magnetic state, whose order, uneven filling of the orbitals or slight distortion can give a site a gradient or an asymmetry that the structure's symmetry forbids. Where it makes a site's atoms differ, the largest is given. An NQR line leaves out the hyperfine field of that order, which would split it.", "The remaining notes are on the crystal's structure and ground state.", "r²SCAN can give a metal moments that are too large, or that the real one lacks, and can choose the wrong order."], "caution": "Some of these results are doubtful; see the notes after them.", "values": {"sites": {"Mn": {"Vzz_1e21_V_per_m2": -0.66, "asymmetry": 0.24, "isotope": "55Mn", "quadrupole_coupling_size_MHz": 5.28, "highest_NQR_line_MHz": 1.57}, "Co1": {"Vzz_1e21_V_per_m2": 4.06, "asymmetry": 0.66, "Vzz_axis": "along c", "isotope": "59Co", "quadrupole_coupling_size_MHz": 41.2, "highest_NQR_line_MHz": 8.43}, "Co2": {"Vzz_1e21_V_per_m2": -2.61, "asymmetry": 0.17, "Vzz_axis": "along c", "isotope": "59Co", "quadrupole_coupling_size_MHz": 26.5, "highest_NQR_line_MHz": 5.65}}}, "structure": {"cell": {"a": 2.836, "b": 4.03, "c": 8.083}, "sites": [["Mn", "2a", 0, 0, 0], ["Co", "2c", 0.5, 0.5, 0], ["Co", "4j", 0.5, 0, 0.2572]], "relaxed_in": "r²SCAN", "starting_structure": "a calculated one from the Alexandria database"}, "ground_state": {"method": "r²SCAN", "program": "dft", "energy_above_hull_meV_per_atom": 0, "magnetic_order": "ferromagnetic"}, "notes_on_the_results": {"notes": ["By Löwdin's projections, Co1's d orbitals hold 7.77 electrons, and dxy + dx²−y² − (dxz + dyz)/2 − dz² is +0.16, with z along the axis of Vzz; Co2's d orbitals hold 7.72 electrons, and dxy + dx²−y² − (dxz + dyz)/2 − dz² is −0.08, with z along the axis of Vzz. These counts move charge from anions to cations, so they compare only between sites with like neighbours, and to about 0.03 electron. A positive imbalance makes Vzz more positive, but uneven p orbitals, which aren't counted, often outweigh it.", "At Mn, a coarser mesh of k-points may change the gradient by up to a quarter, or by 0.04 × 10²¹ V/m² where it is small."]}, "run_times": {"this_property": ["r²SCAN single point with electric field gradients, 2 runs (4 atoms, spin-polarised): 81 s (8,000 k-points) and 2.6 min (21,952 k-points) on 16 vCPUs (AMD EPYC).", "r²SCAN single point (4 atoms, 5,184 k-points, spin-polarised): 50 s on 16 vCPUs (AMD EPYC).", "Together these used 76 vCPU-minutes."]}}